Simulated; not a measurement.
{"formula": "Nb3Co2Si", "space_group": "Fd-3m", "property": "electric field gradients and quadrupole couplings", "method": {"name": "r²SCAN", "program": "dft", "known_error": "In our tests on 74 crystals, none a known magnet or with a U, 83 quadrupole couplings lay typically 10% from the measured ones, but small ones can be far off, and in four salts with nearly degenerate d orbitals Fe's Mössbauer splittings were mostly 1.6 to 3 times too large."}, "notes": ["The gradients are for atoms at rest. Vzz is the tensor's principal value of largest size. A coupling is the size of eQVzz/h, for the isotope's tabulated quadrupole moment Q (Stone, IAEA, INDC(NDS)-0833, 2021).", "The gradients are those of the magnetic state, whose order, uneven filling of the orbitals or slight distortion can give a site a gradient or an asymmetry that the structure's symmetry forbids. Where it makes a site's atoms differ, the largest is given. An NQR line leaves out the hyperfine field of that order, which would split it.", "The remaining notes are on the crystal's structure and ground state.", "r²SCAN puts the magnetic metals Cr, Fe and Co too low in energy beside many of their compounds, so one that has been made can seem unstable, most of all where that element is among its competing phases.", "r²SCAN can give a metal moments that are too large, or that the real one lacks, and can choose the wrong order."], "caution": "Some of these results are doubtful; see the notes after them.", "structure": {"origin_choice": 2, "cell": {"a": 11.143}, "sites": [["Nb", "48f", 0.4234, 0.125, 0.125], ["Co", "32e", 0.2057, 0.2057, 0.2057], ["Si", "16c", 0, 0, 0]], "relaxed_in": "r²SCAN", "starting_structure": "a calculated one from the Materials Project"}, "values": {"sites": {"Nb": {"Vzz_1e21_V_per_m2": -8.74, "asymmetry": 0.61, "Vzz_axis": "along ⟨110⟩ (towards a neighbouring Co)", "isotope": "93Nb", "quadrupole_coupling_size_MHz": 67.6, "highest_NQR_line_MHz": 10.9}, "Co": {"Vzz_1e21_V_per_m2": 0.02}, "Si": {"Vzz_1e21_V_per_m2": -0.48, "asymmetry": 0.0}}}, "ground_state": {"method": "r²SCAN", "program": "dft", "energy_above_hull_meV_per_atom": 64, "magnetic_order": "ferromagnetic"}, "notes_on_the_results": {"notes": ["By Löwdin's projections, Nb's d orbitals hold 4.34 electrons, and dxy + dx²−y² − (dxz + dyz)/2 − dz² is −0.11, with z along the axis of Vzz. These counts move charge from anions to cations, so they compare only between sites with like neighbours, and to about 0.03 electron. A positive imbalance makes Vzz more positive, but uneven p orbitals, which aren't counted, often outweigh it.", "At Co and Si, a coarser mesh of k-points may change the gradient by up to a quarter, or by 0.04 × 10²¹ V/m² where it is small.", "At Co the asymmetry comes out as 0.00, and 59Co's coupling and highest NQR line as 0.175 and 0.038 MHz. Only Vzz is given as a value, and it shows only that the gradient is near zero, since in a metal so small a one may be mostly the k-mesh's noise."]}, "run_times": {"this_property": ["r²SCAN single point with electric field gradients, 2 runs (24 atoms, spin-polarised): 33 s (7×7×7 k-mesh) and 62 s (8×8×8 k-mesh) on 16 vCPUs (AMD EPYC).", "r²SCAN single point (24 atoms, 8×8×8 k-mesh, spin-polarised): 61 s on 16 vCPUs (AMD EPYC).", "Together these used 42 vCPU-minutes."]}}